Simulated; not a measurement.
{"material": "amorphous Si₈₀Ca₂₀ oxide", "nominal_atomic_percent": {"Ca": 7.14, "O": 64.29, "Si": 28.57}, "how_its_cells_were_made": "The learned potential PET-MAD-S 1.6 cooled 6 melts of about 98 atoms (starting temperature 3800 to 4400 K) at 83 to 96 K/ps, with its pressure corrected to DFT's, to 45% of their starting temperature, and then to 300 K in a few ps. VASP, in r²SCAN+rVV10 without spin, then relaxed each glass's atoms and volume at 0 K. Springs kept the hot anions from pairing. So fast a quench leaves more disorder than a real glass has, and the composition may really crystallise or unmix.", "cell": "Number 5 of 6. One cell's values scatter about the glass's.", "atoms_in_the_cell": {"Ca": 7, "O": 63, "Si": 28}, "structure": {"method": "A learned potential's quench, last relaxed in r²SCAN+rVV10 by our DFT code.", "cubic_cell_side_angstrom": 11.418, "positions_angstrom": {"Ca": [[11.21, 11.21, 1.68], [1.24, 7.42, 5.16], [9.9, 6.07, 7.12], [10.39, 8.47, 9.63], [8.14, 11.08, 4.49], [3.66, 1.01, 0.43], [2.78, 9.06, 2.5]], "O": [[5.31, 6.85, 8.0], [6.11, 5.01, 0.25], [0.93, 3.16, 3.08], [11.08, 7.14, 3.2], [10.55, 1.48, 7.25], [7.49, 6.23, 6.41], [7.6, 3.21, 10.46], [6.27, 2.6, 8.2], [7.57, 9.99, 0.21], [8.81, 3.29, 8.09], [2.56, 6.99, 7.53], [4.39, 3.04, 0.78], [7.59, 7.54, 1.27], [3.68, 5.71, 0.72], [9.59, 10.54, 6.4], [4.07, 10.91, 2.07], [5.72, 8.37, 10.73], [3.83, 8.72, 8.96], [8.72, 5.26, 0.22], [6.02, 7.14, 4.53], [1.89, 4.67, 8.49], [10.91, 5.47, 5.21], [0.2, 1.04, 10.81], [1.03, 0.68, 4.08], [0.81, 10.99, 6.46], [7.13, 5.09, 8.66], [2.09, 6.63, 10.16], [2.12, 2.71, 10.22], [3.32, 8.33, 0.2], [8.18, 1.67, 3.77], [0.61, 9.17, 1.74], [0.23, 3.57, 0.52], [7.72, 3.41, 1.73], [0.08, 6.69, 8.53], [9.37, 1.1, 9.53], [3.15, 0.19, 5.57], [10.31, 4.75, 2.63], [8.64, 6.36, 4.05], [9.05, 8.3, 7.89], [6.75, 10.43, 2.62], [10.33, 7.31, 0.66], [1.77, 9.56, 4.48], [3.64, 2.82, 8.0], [7.96, 0.93, 1.17], [11.07, 3.12, 9.37], [4.15, 4.44, 9.95], [11.0, 10.72, 8.7], [8.35, 7.68, 10.46], [10.09, 2.19, 2.0], [8.1, 8.63, 5.38], [1.74, 1.13, 1.64], [4.32, 8.4, 6.24], [4.82, 9.29, 3.86], [1.44, 6.81, 1.3], [9.24, 10.47, 2.51], [5.36, 4.58, 6.78], [10.23, 10.31, 11.1], [10.68, 8.09, 5.92], [4.94, 2.18, 5.89], [3.29, 7.23, 4.07], [5.41, 0.41, 4.22], [3.28, 2.05, 3.76], [4.21, 10.69, 10.64]], "Si": [[2.95, 3.68, 9.18], [5.23, 10.66, 3.1], [4.28, 9.15, 10.48], [6.29, 5.73, 7.43], [0.55, 2.64, 10.65], [1.6, 6.26, 8.68], [4.57, 7.93, 4.69], [2.66, 6.82, 0.22], [4.16, 1.24, 4.86], [1.81, 1.78, 3.1], [7.17, 8.47, 11.35], [8.44, 2.06, 2.27], [7.41, 3.51, 8.9], [7.55, 7.11, 5.0], [11.11, 3.45, 2.07], [10.22, 5.87, 3.84], [10.5, 0.06, 10.1], [4.01, 7.77, 7.69], [4.57, 4.46, 0.15], [10.85, 11.3, 7.16], [8.8, 6.83, 0.42], [9.4, 8.86, 6.44], [0.12, 7.67, 1.73], [1.71, 11.0, 5.11], [7.49, 4.19, 0.35], [7.98, 10.78, 1.57], [9.96, 2.26, 8.55], [5.03, 3.04, 7.22]]}}, "density": {"method": "The volume that VASP's r²SCAN+rVV10 gave after the learned potential's quench.", "known_error": "It was 4% from the measured density (root mean square) in 45 oxide glasses and dense films.", "g_per_cm3": 2.31}, "thermal_conductivity": {"method": "Calculated by the harmonic theory of Allen and Feldman, in r²SCAN+rVV10 without spin, by our plane-wave PAW DFT code. That relaxed the cell's atoms again at its volume, to 0.003 eV/Å, and found its force constants by perturbation theory, at 500 eV and Γ. They were interpolated to 4×4×4 wavevectors, with the long-ranged forces of the Born charges. A mode's diffusivity sums its couplings to the others by the heat flux, and we gave that sum's delta function a Gaussian's standard deviation of 1.4 meV, which is four spacings of the lower half of the modes. The modes have Bose–Einstein statistics, and the structure is frozen at every temperature. Anharmonicity, the long free paths of sound waves, any electrons' heat and a film's interfaces are left out.", "known_error": "It usually reads low, and it failed its check on films. For about 55 bulk oxide glasses at room temperature, it gave a median 0.8 of the measured value, and 0.65 to 1.1 for eight in ten. About a quarter of those were measured as diffusivities, which we multiplied by our own heat capacities. For 19 oxide and nitride films the median was 0.8 too, but that range was 0.5 to 1.6, and it predicted the changes between one laboratory's films no better than assuming none. In–Zn and In–Ga–Zn oxides read 0.45 to 0.75, and no oxide of Hf or Zr could be checked. Other temperatures are nearly unchecked, and the cold values can be much lower still, as Si₃N₄'s was at 100 K.", "at_300_k_w_per_m_k": 0.777, "along_x_y_and_z_at_300_k_w_per_m_k": [0.932, 0.716, 0.685], "by_temperature_w_per_m_k": {"100 K": 0.405, "150 K": 0.553, "200 K": 0.653, "250 K": 0.724, "300 K": 0.777, "400 K": 0.851, "500 K": 0.897, "600 K": 0.928}}, "dielectric_response": {"method": "Perturbation theory in r²SCAN+rVV10 by our DFT code, on a shifted 2×2×2 mesh, with the ions' part from the harmonic modes at Γ. One soft mode can dominate that part in a cell.", "known_error": "These weren't themselves checked against measurements. In 356 oxide cells both constants were a median 2% above those of a method in VASP, whose static constant erred by about 25% against measured oxides. That one was 1.6 to 1.8 times too high for five of nine films with much La or Zr, and only 0.4 to 0.6 of the four highest measured constants, those of Nb₂O₅, SrTa₂O₆, LaLuO₃ and a bismuth borate.", "electronic_dielectric_constant": 2.25, "static_dielectric_constant": 4.81, "mean_born_charges_e": {"Ca": 2.27, "O": -1.64, "Si": 3.11}}, "run_times": ["r²SCAN+rVV10 relaxation, perturbation theory with a field and Allen–Feldman sums in our DFT code (98 atoms): 447 s on 16 vCPUs (AMD EPYC)."]}